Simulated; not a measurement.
{"formula": "Na2Cu2ZrS4", "space_group": "C2/m", "property": "point defect", "of": {"defect": "Na vacancy"}, "method": {"name": "DD-RSH-CAM supercell at one k-point, with the atoms held where r²SCAN left them after a search in PBEsol, and corrected for its size", "program": "VASP 6.6.1, with our DFT code for the band gap and the permittivities, and pydefect 0.10.1 for the correction"}, "notes": ["The remaining notes are on the crystal's structure and ground state.", "r²SCAN puts Cu's and Ag's filled d levels too high, so such a compound's gap is typically 0.6 to 1.1 eV too narrow, and can close."], "caution": "Some of these results are doubtful; see the notes after them.", "structure": {"cell": {"a": 13.676, "b": 3.728, "c": 7.068, "beta": 112.45}, "sites": [["Na", "4i", 0.138, 0, 0.5591], ["Cu", "4i", 0.32, 0, 0.0116], ["Zr", "2a", 0, 0, 0], ["S", "4i", 0.2045, 0, 0.2008], ["S", "4i", 0.4891, 0, 0.2469]], "relaxed_in": "r²SCAN", "starting_structure": "a calculated one from the Materials Project"}, "values": {"stable_charges": null, "transition_levels": null}, "ground_state": {"method": "r²SCAN", "program": "our DFT code", "energy_above_hull_meV_per_atom": 1, "magnetic_order": "none"}, "notes_on_the_results": {"notes": ["Those differ slightly, which adds to the error of any difference between the runs, and can by itself fail a check.", "Charges from +1 to −1 were calculated, in a supercell of 54 atoms whose images lie 9.5 Å apart. There, at one mean-value k-point, away from Γ, VASP relaxed six defect structures with PBEsol, and then, with r²SCAN, the best at each charge that the defect held. A relaxation stops, often at its first step in the second functional, once it is predicted to gain under 4 meV more in the first or 8 meV in the second, and that gain is counted. One that runs out of steps may have up to 50 meV left. The size correction (after Kumagai and Oba) uses a static permittivity of 12 to 33 by axis, from our DFT code's perturbation theory with r²SCAN. That functional gives this crystal a direct gap of only 0.11 eV, so the permittivity is a rough one, from a coarse k-mesh that avoids the points of high symmetry.", "VASP then ran DD-RSH-CAM on two of the defect's structures and on the perfect cell, with the atoms held. Those are the states that were stable in r²SCAN or might become so, and the hybrid hasn't tested any other charge. The valence-band top is the perfect cell's highest level, moved by r²SCAN's step from its k-point to the true top, and the gap of 1.1 eV is DD-RSH-CAM's by our DFT code. DD-RSH-CAM's share of exact exchange falls from 100% at short range to 13% at long range, which is the inverse of the crystal's electronic permittivity, and is half way between at 0.4 Å. Where a band edge is made of d levels whose shell isn't full, DD-RSH-CAM's gap can be far too wide: by 1 to 3 eV in the monoxides from MnO to NiO (Liu et al., 2020, J. Phys.: Condens. Matter 32, 015502). In our tests it is 0.7 eV too wide in TiO₂, whose shell is empty, and in LiCoO₂, whose cobalt has no moment, it is 6.5 eV where HSE06 gives 4.2. In our tests DD-RSH-CAM gives Cu₂O its measured gap, but makes those of CuCl, CuBr and CuI 0.5 to 0.8 eV too wide.", "Its levels in DD-RSH-CAM aren't settled, since at a charge of 0 a carrier has a wide orbital, which in so small a cell gains up to 0.2 eV too much by exchange with itself.", "Counting from the valence-band top, the study from r²SCAN's energies, in HSE06's gap of 0.7 eV, has (0/−1) not settled.", "These further numbers aren't settled. By DD-RSH-CAM's own states, at 0 and −1, (0/−1) lies 0.25 eV above the valence-band top. The energy of so spread a hole depends on the cell. At its one k-point, the perfect crystal's highest filled level lies 0.11 eV below the valence-band top, and the hole gains up to 0.24 eV by exchange with itself."], "on_the_method": {"known_error": "This sort of defect wasn't checked systematically, but donors' levels deeper than 0.1 eV were 0.4 eV from measured ones on average, and anion vacancies' 0.2 eV."}}, "run_times": {"this_property": ["Our DFT code, r²SCAN DFPT permittivity and Born charges with their ground state (9 atoms, 240 k-points, 360-point k-mesh for the density and further k-points of its own for the field's response): 40 s on 16 vCPUs (AMD EPYC).", "Our DFT code, RPA@r²SCAN dielectric matrix at one q-point with its ground state (9 atoms, 6 k-points, 695 empty bands, 150 eV screening cutoff): 24 s on 16 vCPUs (Intel Xeon).", "Our DFT code, DD-RSH-CAM single point (9 atoms, 108 k-points): 3.4 min on 16 vCPUs (Intel Xeon).", "Our DFT code, DD-RSH-CAM's screened stand-in single point with band energies (9 atoms, 108 k-points, bands at 1 k-point): 95 s on 16 vCPUs (Intel Xeon).", "Our DFT code, r²SCAN single point (9 atoms, 60 k-points): 8 s on 4 vCPUs (Intel Xeon).", "Our DFT code, HSE06 single point with band energies, 2 runs (9 atoms, 108 k-points): 36 s (bands at 1 k-point) and 93 s (bands at 5 k-points) on 16 vCPUs.", "Our DFT code, HSE06 single point (9 atoms, 108 k-points): 43 s on 16 vCPUs (Intel Xeon).", "Our DFT code, r²SCAN single point with band energies (9 atoms, 108 k-points, bands at 4 k-points): 11 s on 4 vCPUs (Intel Xeon).", "Our DFT code, r²SCAN DFPT permittivity and Born charges with their ground state (9 atoms, 60 k-points): 48 s on 16 vCPUs (AMD EPYC).", "Our DFT code, r²SCAN DFPT Γ-point phonons with their ground state (9 atoms, 60 k-points): 7.0 min on 16 vCPUs (Intel Xeon).", "pydefect, finite-size charge corrections, 6 runs: 3 to 4 s each on 4 vCPUs, summing to 21 s.", "Its runs, timed or not, include those on the perfect crystal, and the semilocal search for the defect's structures."]}}